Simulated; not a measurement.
{"step": "RhCp(CO)2* → Rh(CO)2* + (Cp)*", "abbreviations": {"Cp": "cyclopentadienyl, C5H5"}, "face": "Rh(111)", "about": "Part of a network of reactions for the thermal atomic layer deposition of Rh on itself. The slab was cut from the crystal at rev-vdW-DF2's lattice (a = 3.811 Å), and is 6.6 Å thick, with its lowest 50% of atoms held. In rev-vdW-DF2's tests of this slab with Cl, CO and an adatom, a finer k-mesh than the energies' moved an energy of adsorption by up to 0.01 eV (0.6%), a wider cell (where the site was the same) by 0.04 eV (2.1%), and more held layers by 0.06 eV (3.0%), where the percentages are of those energies' mean size. The clean slab has no moment in rev-vdW-DF2, but r²SCAN+rVV10 has a magnetic state that is 3 meV an atom lower, which isn't used.", "method": "Plane-wave PAW DFT in our DFT code. rev-vdW-DF2 made the structures and vibrations, from starts that learned potentials proposed, and r²SCAN+rVV10, optB88-vdW and RPBE are single points on those structures. optB88-vdW is close kin to rev-vdW-DF2, so their agreement shows little, and RPBE has no dispersion, so it binds large fragments too weakly. A star marks what is adsorbed. Each fragment is alone in its cell on a clean face, where a film that grows is crowded and rough. Energies are electronic, with no zero-point energy unless they say so. The slab is Rh100, with its lowest 50 atoms held, in a cell of 1.57 nm² by 25 Å, with a dipole correction. Its k-mesh is 2×2 shifted for structures and 3×3 for energies, which are extrapolated from a Gaussian smearing of 0.2 eV. Each energy had a search for lower electronic states. rev-vdW-DF2's also tested for a magnet, and the other methods have spin only where it found one. Wavenumbers are with the slab held still, so by the reduced mass the stretch of a bond to one of its atoms is too low, by up to about half where that atom is much the lighter. Reactants and products are each at their lowest found, and apart, from runs that aren't among those timed here. For a metal complex that any cycle doses, a whole silane, H2, O2, O3 and N2O, that is only among the forms in which it lands from the gas. Free molecules and solids were relaxed in rev-vdW-DF2 too, in cells and meshes of their own, and each method has one cutoff for them and the slab. Atoms count as bonded within 1.22 times the sum of their covalent radii plus 0.1 Å, and hollows of different stacking aren't told apart.", "search": "The learned potential PET-MAD began 64 scans, and refined the lowest, which it also tried at 24 other places. Another learned potential climbed from 32 copies of the lowest tops. DFT tried 1 of the lowest paths, and a lower one may exist. Moves between sites and conformers are taken to be faster than the step. One calculator jumped between all these structures, which is the likely cause of any warning on its trajectory's energy.", "known_errors": ["Against 15 barriers of small molecules on Ru, Rh, Ir and NiAl, derived from measurements (three are those of functionals that match molecular beams, one of them RPBE), the mean absolute error was 0.41 eV (46% of the mean size) in rev-vdW-DF2, 0.50 (55%) in r²SCAN+rVV10, 0.35 (39%) in optB88-vdW and 0.16 (18%) in RPBE. On average rev-vdW-DF2 put the 7 from the gas 0.56 eV (77%) too low, the 5 splittings on the surface 0.29 eV (31%) too low and the 3 recombinations 0.28 eV (22%) too high. In rev-vdW-DF2, 29 differences between them of over 0.2 eV (0.87 on average) were 58% off, and 86% had the right sign. So rev-vdW-DF2 missed our pass mark (0.2 eV and 25%, with differences under 50% off and 85% right in sign). RPBE met it. Trends between faces are barely tested. No measured case had a halogen, a precursor or a large ligand, or was on Mo or a silicide.", "In all 26 whole reactions that were checked against tabulated enthalpies (of metal halides, carbonyls and RuO₄), all four methods put the way from the gaseous precursor to the film too far uphill, by a mean 1.6 to 1.9 eV a molecule (47% to 57% of the mean size). Their spread doesn't show this error, and how it's shared among the steps is unknown.", "A random 162 steps were searched again on PET-MAD alone, about three times as hard and from another seed. In rev-vdW-DF2 its top was over 0.1 eV lower (about 14% of a typical barrier) in 24, and that much higher in 11. Only 10 of the lower ones were converged saddles that lead to the products, and those were at most 0.5 eV lower.", "As a test of the program alone, VASP made r²SCAN+rVV10 single points on the same structures for 1099 steps of smaller fragments without spin. Its barriers differed from our DFT code's by a mean 0.004 eV (0.6% of their mean size), and by at most 0.03."], "outcome": "The top is a saddle that was converged on DFT's forces, with a negative curvature along its mode. DFT relaxations from its two sides gave the structures before and after it. Those could stop at 0.05 eV/Å, so either may be a shelf and no true minimum. It's the highest point of a path of several stages, not all of which DFT followed. The reactants are still whole on both sides of this saddle, so it only changes how they're bound. ", "top_above_the_reactants_eV": {"rev-vdW-DF2": 0.44, "r²SCAN+rVV10": 0.42, "optB88-vdW": 0.44, "RPBE": 0.63, "range": "0.21 eV, 44% of their mean size (0.02 eV without RPBE)"}, "top_above_the_free_molecule_eV": {"rev-vdW-DF2": -2.74, "r²SCAN+rVV10": -3.22, "optB88-vdW": -2.74, "RPBE": -0.79, "range": "2.43 eV, 102% of their mean size (0.48 eV without RPBE)", "signs": "agree"}, "reaction_energy_eV": {"rev-vdW-DF2": -0.84, "r²SCAN+rVV10": -1.05, "optB88-vdW": -0.68, "RPBE": -0.24, "range": "0.81 eV, 115% of their mean size (0.37 eV without RPBE)", "signs": "agree"}, "rates": {"about": "By transition-state theory, at kT/h over the highest in free energy of the top and the two sides, with no tunnelling, diffusion or count of equivalent paths. Where two fragments meet, a constant is per site, and is to be multiplied by both coverages. The adsorbate's atoms vibrate harmonically on a rigid slab, with imaginary modes and those under 50 cm⁻¹ raised to that, which understates the entropy of what is loosely bound.", "°C": [200, 300, 400], "forward": {"rev-vdW-DF2_zero_point_change_to_the_top_eV": -0.07, "rev-vdW-DF2_prefactor_over_the_top_at_300_°C_per_s": "2.4e+12", "log10_rate_constant_per_s": {"rev-vdW-DF2": [8.4, 9.1, 9.6], "r²SCAN+rVV10": [8.6, 9.3, 9.8], "optB88-vdW": [8.4, 9.1, 9.6], "RPBE": [6.4, 7.4, 8.2], "range": [2.2, 1.9, 1.6], "range_without_RPBE": [0.2, 0.2, 0.2]}}, "backward": {"rev-vdW-DF2_zero_point_change_to_the_top_eV": -0.02, "rev-vdW-DF2_prefactor_over_the_top_at_300_°C_per_s": "4.6e+13", "log10_rate_constant_per_s": {"rev-vdW-DF2": [0.1, 2.5, 4.2], "r²SCAN+rVV10": [-1.9, 0.9, 2.8], "optB88-vdW": [1.8, 3.9, 5.4], "RPBE": [4.5, 6.1, 7.3], "range": [6.4, 5.2, 4.5], "range_without_RPBE": [3.7, 3.0, 2.6]}}, "from_the_gas": {"about": "Of an ideal gas that is trapped at every collision, and then either leaves or takes this step, on 15 sites a nm².", "collisions_per_site_and_s_at_10_Pa": [5400.0, 4900.0, 4500.0], "log10_chance_per_collision": {"rev-vdW-DF2": [0.0, 0.0, 0.0], "r²SCAN+rVV10": [0.0, 0.0, 0.0], "optB88-vdW": [0.0, 0.0, 0.0], "RPBE": [0.0, 0.0, -0.1], "range": [0.0, 0.0, 0.1], "range_without_RPBE": [0.0, 0.0, 0.0]}}}, "in_rev-vdW-DF2": {"apart": {"RhCp(CO)2*": "Rh to 3 Rh; C to 1 Rh (×2)", "Rh(CO)2*": "Rh to 3 Rh; C to 1 Rh; C to 3 Rh", "(Cp)*": "C to 1 Rh (×5)"}, "along_the_path": {"before": {"eV_against_the_top_on_the_structures_mesh": -0.43, "parting_Rh1–C8_Å": 2.27, "bonded": "Rh to 3 Rh; C to 1 Rh (×2)"}, "top": {"eV_against_the_top_on_the_structures_mesh": 0.0, "parting_Rh1–C8_Å": 2.2, "bonded": "Rh to 3 Rh; C to 1 Rh (×3); H to 1 Rh"}, "after": {"eV_against_the_top_on_the_structures_mesh": -0.42, "parting_Rh1–C8_Å": 2.25, "bonded": "Rh to 3 Rh; C to 1 Rh (×4)"}}, "at_the_top": {"bonds_to_the_slab_Å": {"Rh1–Rh(s)": [2.54, 2.67, 2.93], "C4–Rh(s)": [2.46], "H5–Rh(s)": [2.0], "C12–Rh(s)": [1.96], "C14–Rh(s)": [1.97]}, "own_bonds_Å": {"Rh1–C2": 2.51, "C2–C4": 1.43, "Rh1–C6": 2.39, "C4–C6": 1.44, "Rh1–C8": 2.2, "C6–C8": 1.43, "Rh1–C10": 2.23, "C2–C10": 1.44, "C8–C10": 1.43, "Rh1–C12": 2.02, "C12–O13": 1.18, "Rh1–C14": 2.06, "C14–O15": 1.18}, "bader_charge_e": -0.17, "bader_charges_e": {"Rh1": 0.4, "C2": -0.09, "C4": -0.12, "C6": -0.08, "C8": -0.08, "C10": -0.09, "C12": 0.83, "O13": -1.1, "C14": 0.83, "O15": -1.09}, "work_function_eV": {"clean": 5.42, "with_it": 5.0}, "d_band_centre_of_the_bonded_atoms_when_clean_eV": -1.77, "largest_move_of_a_slab_atom_Å": 0.26, "wavenumbers_cm-1": "64i 34 49 58 81 102 115 144 178 214 224 228 327 337 387 399 431 452 480 551 563 748 758 783 795 819 867 876 917 997 1007 1042 1078 1207 1277 1312 1362 1394 1784 1799 2674 3103 3120 3141 3153", "structure_Å": "Rh1 0.00 0.00 2.18; C2 -0.56 2.33 2.92; H3 -0.09 3.28 2.68; C4 -1.84 1.90 2.45; H5 -2.65 2.60 2.10; C6 -2.12 0.64 3.09; H7 -3.02 0.05 2.96; C8 -1.09 0.37 4.06; H9 -1.09 -0.43 4.79; C10 -0.10 1.40 3.92; H11 0.80 1.51 4.52; C12 2.02 0.05 2.06; O13 2.88 0.07 2.87; C14 0.04 -2.06 2.22; O15 -0.06 -2.79 3.14; Rh(s) -1.14 0.11 -0.09; Rh(s) 0.24 -2.20 0.26; Rh(s) 1.70 0.14 0.13; Rh(s) -2.42 2.43 0.12"}}, "notes": ["Whatever has over nine atoms other than H is in a wider cell than the rest. Each energy is taken against its own cell's clean slab."], "doubts": ["Some of these results are doubtful; see the notes after them."], "notes_on_the_results": {"doubts": ["Rh(CO)2* has a ligand that touches its Rh only by another atom than the usual C, which is 2.59 Å away.", "On PET-MAD the molecule broke as it landed in 7 of 64 tries, so it probably also has a faster way to split than this one."]}, "run_times": ["a search for a fragment's poses with the learned potential PET-MAD (115 atoms): 945 s on 16 vCPUs (AMD EPYC).", "a search for a step's saddles with the learned potential PET-MAD, 2 runs (115 atoms): 5,146 to 5,170 s each on 16 vCPUs (AMD EPYC).", "rev-vdW-DF2 search for a saddle and its ends in our DFT code, with the learned potential PET-MAD choosing the steps, 3 runs (115 atoms): 1,518 to 1,921 s each on 16 vCPUs (AMD EPYC).", "rev-vdW-DF2 relaxation of a slab in our DFT code (100 atoms): 59 s on 16 vCPUs (AMD EPYC).", "rev-vdW-DF2 single point on a slab in our DFT code, with a search for lower electronic states, 3 runs (100 to 115 atoms): 37 to 1,036 s each on 16 vCPUs (AMD EPYC).", "r²SCAN+rVV10 single point on a slab in our DFT code, with a search for lower electronic states, 2 runs (100 to 115 atoms): 329 to 352 s each on 16 vCPUs (AMD EPYC).", "optB88-vdW single point on a slab in our DFT code, with a search for lower electronic states, 2 runs (100 to 115 atoms): 75 to 147 s each on 16 vCPUs (AMD EPYC).", "RPBE single point on a slab in our DFT code, with a search for lower electronic states, 2 runs (100 to 115 atoms): 57 to 87 s each on 16 vCPUs (AMD EPYC).", "searches for saddles and their ends with a learned potential, and not DFT (115 atoms): 38 s on one shared H100.", "rev-vdW-DF2 force constants of an adsorbate by finite differences in our DFT code, 3 runs (115 atoms): 991 to 1,223 s each on 16 vCPUs (AMD EPYC)."]}